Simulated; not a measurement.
{"formula": "Ba3Ga2Sb4", "space_group": "C2/m", "property": "relaxed structure and formation energy", "method": {"name": "r²SCAN+rVV10", "program": "dft", "known_error": "On compounds with a large volume per atom in our tests, it missed measured formation enthalpies by 0.06 eV per atom and volumes by 1.7% on average. Its competing phases and elements may have used one too. Put on one zero, their energies agreed within 0.13 meV per atom in nine of ten, but about one magnetic run in fifty ended in another state."}, "notes": ["A learned potential took the relaxation's first steps, and DFT finished it. No distortion of lower symmetry was looked for, except any that an order of spins or orbitals brings, so the crystal may be unstable against one.", "The values with spin–orbit coupling rest on a further run, with no atom moved. All the others leave it out.", "The hull is built from a list of measured and predicted phases of these elements, in the same method. Most of those were relaxed by a learned potential and then loosely by DFT, which in a few left the potential's cell as it was.", "The states at the Fermi level are averaged over about 0.1 eV.", "A label such as Ba1 counts that element's sites, in the structure's order.", "The formation energy is relative to bcc Ba, α-Ga and rhombohedral Sb.", "Our list of phases has no other structure of this formula, so none was compared."], "values": {"formation_energy_eV_per_atom": -0.882, "energy_above_hull_meV_per_atom": 51, "cohesive_energy_eV_per_atom": 3.54, "band_gap_eV": 0.0, "states_at_fermi_level_per_eV_per_atom": 0.15, "unenhanced_sommerfeld_coefficient_mJ_per_K2_per_mol_of_atoms": 0.35, "density_g_per_cm3": 5.58, "volume_Å3_per_atom": 34.35, "magnetic_order": "none", "formation_energy_with_spin_orbit_eV_per_atom": -0.884, "band_gap_with_spin_orbit_eV": 0.0, "states_at_fermi_level_with_spin_orbit_per_eV_per_atom": 0.14, "dimensions_of_bonding": 3, "is_polar": false, "nearest_neighbours_Å": {"Ga–Sb": 2.71, "Ba–Sb": 3.45}, "neighbours": {"Ba1": "6 Sb (4 at 3.45 and 2 at 3.49 Å) and 4 Ga at 3.77 Å", "Ba2": "7 Sb at 3.51 to 3.73 Å", "Ga": "4 Sb (1 at 2.71, 1 at 2.79 and 2 at 2.83 Å), 2 Ga at 3.62 Å and 2 Ba at 3.77 Å", "Sb1": "3 Ga (1 at 2.79 and 2 at 2.83 Å) and 4 Ba (1 at 3.49, 2 at 3.61 and 1 at 3.73 Å)", "Sb2": "1 Ga at 2.71 Å, 1 Sb at 3.20 Å and 6 Ba (2 at 3.45, 2 at 3.51 and 2 at 3.68 Å)"}, "lowest_mixture_of_other_formulas": [{"formula": "Ba7Ga4Sb9", "space_group": "Pmmn", "share_of_atoms": 0.889, "formation_energy_eV_per_atom": -0.967, "structure_is_from": "the Materials Project"}, {"formula": "BaGa2Sb2", "space_group": "Pnma", "share_of_atoms": 0.111, "formation_energy_eV_per_atom": -0.664, "structure_is_from": "the Materials Project"}], "energy_above_that_mixture_meV_per_atom": 51}, "structure": {"cell": {"a": 17.307, "b": 4.67, "c": 8.13, "beta": 109.77}, "sites": [["Ba", "2a", 0, 0, 0], ["Ba", "4i", 0.1347, 0, 0.5574], ["Ga", "4i", 0.333, 0, 0.0226], ["Sb", "4i", 0.2137, 0, 0.1832], ["Sb", "4i", 0.4773, 0, 0.2921]], "relaxed_in": "r²SCAN+rVV10", "before_relaxation": {"source": "a calculated one from the Open Quantum Materials Database", "space_group": "C2/m", "cell": {"a": 17.488, "b": 4.823, "c": 8.046, "beta": 109.67}, "sites": [["Ba", "2a", 0, 0, 0], ["Ba", "4i", 0.1365, 0, 0.567], ["Ga", "4i", 0.3319, 0, 0.0178], ["Sb", "4i", 0.2132, 0, 0.1858], ["Sb", "4i", 0.4801, 0, 0.2964]]}}, "notes_on_the_results": {"notes": ["The relaxed crystal is itself among the listed phases, one from OQMD.", "No moments survive from a start with parallel spins.", "It has no gap, as the valence and conduction bands overlap, by at least 0.51 eV.", "With spin–orbit coupling it has no gap, as the valence and conduction bands overlap by at least 0.41 eV. Without it there is none, as they overlap by at least 0.51 eV. The two overlaps come from different k-points, so a change in them needn't all be the coupling's."]}, "run_times": {"relaxation_and_ground_state": ["The learned potential PET-MAD, first guess at the structure, which DFT may not use (9 atoms): 11 s on 4 vCPUs (AMD EPYC).", "r²SCAN+rVV10 single point, 2 runs (9 atoms): 12 s (135 k-points, light settings) and 15 s (36 k-points, spin-polarised) on 4 vCPUs (AMD EPYC).", "r²SCAN+rVV10 single point, 2 runs (9 atoms): 11 s (135 k-points, spin-polarised, light settings) and 15 s (324 k-points) on 16 vCPUs (AMD EPYC).", "r²SCAN+rVV10 relaxation (9 atoms, 135 k-points, 6 steps): 14 s on 16 vCPUs (AMD EPYC).", "r²SCAN+rVV10 single point with band energies, 3 runs (9 atoms, 160 k-points): from 7 s (bands at 25 k-points) to 22 s (bands at 204 k-points) on 16 vCPUs (AMD EPYC), summing to 39 s.", "r²SCAN+rVV10 single point with density of states (9 atoms, 72 k-points, 576-point k-mesh for the density of states): 14 s on 16 vCPUs (AMD EPYC).", "r²SCAN+rVV10+SOC single point with density of states (9 atoms, 72 k-points, 576-point k-mesh for the density of states): 46 s on 16 vCPUs (Intel Xeon).", "r²SCAN+rVV10+SOC single point with band energies (9 atoms, 72 k-points, bands at 14 k-points): 17 s on 16 vCPUs (AMD EPYC).", "Together these used 44 vCPU-minutes."]}}